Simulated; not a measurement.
{"formula": "AlBr3", "space_group": "P2_1/c", "property": "relaxed structure and ground state", "method": {"name": "vdW-DF-cx", "program": "VASP 6.6.1", "in_general": "The crystal is relaxed with density functional theory in VASP, a plane-wave PAW code, using vdW-DF-cx, a nonlocal van der Waals functional, with spin. DFT starts from a learned potential's guess (PET-MAD or PET-OMat) where that lies near the starting structure, and from the starting structure too where the guess goes far. A few collinear magnetic orders are tried wherever a moment survives, and the relaxation keeps the starting symmetry unless such an order lowers it. All this is at 0 K, for perfectly ordered crystals, without zero-point energy, spin–orbit coupling or a Hubbard U. VASP gives the energies, forces and stresses, and our own optimiser moves the atoms and the cell, with the stress corrected for the finite cutoff."}, "values": {"volume_Å3_per_atom": 33.25, "density_g_per_cm3": 3.33, "formation_energy_eV_per_atom": -1.069, "band_gap_eV": 3.92, "least_direct_gap_eV": 3.92, "magnetic_order": "none"}, "structure": {"cell": {"a": 7.446, "b": 7.052, "c": 10.199, "beta": 96.56}, "sites": [["Al", "4e", 0.202, 0.0935, 0.0483], ["Br", "4e", 0.0792, 0.5701, 0.3483], ["Br", "4e", 0.2507, 0.0985, 0.5059], ["Br", "4e", 0.4115, 0.5869, 0.6678]], "relaxed_in": "vdW-DF-cx", "starting_structure": "a measured one from the Crystallography Open Database", "before_relaxation": {"space_group": "P2_1/c", "cell": {"a": 7.525, "b": 7.095, "c": 10.301, "beta": 96.45}, "sites": [["Al", "4e", 0.1975, 0.0918, 0.0508], ["Br", "4e", 0.0815, 0.5686, 0.3537], ["Br", "4e", 0.2499, 0.1075, 0.5096], ["Br", "4e", 0.4007, 0.5847, 0.6676]]}}, "measured": ["Measured at 293 K: a = 7.525 Å, b = 7.095 Å, c = 10.301 Å and β = 96.45° (Acta Chemica Scandinavica, 1997; COD 1557154). The relaxed volume is 2.6% smaller. In the measured cell, the relaxed fractional coordinates put every atom within 0.09 Å of its measured place."], "notes_on_the_results": {"notes": ["Relaxed AlBr₃: space group P2_1/c, 16 atoms in the primitive cell, 33.25 Å³ per atom, 3.33 g/cm³", "Neighbours: Al has 4 Br at 2.25 to 2.45 Å [AlBr₄ tetrahedron, angles 94 to 122°]. Br1 has 2 Al at 2.43 and 2.45 Å (86° apart). Br2 has 1 Al at 2.25 Å. Br3 has 1 Al at 2.26 Å. The shortest Al–Al distance is 3.33 Å.", "The strongest bonds, judged by their lengths, form separate Al₂Br₆ groups, and the shortest contact between those is Al–Br at 3.82 Å.", "Formation energy: −1.069 eV per atom, from fcc Al (space group Fm-3m) and solid Br₂ (space group Cmce).", "Magnetism: no moments survive from a start with parallel spins.", "Band gap (vdW-DF-cx): 3.92 eV, direct, at Γ."]}, "run_times": {"this_calculation": ["VASP, vdW-DF-cx single point (16 atoms, 12 k-points, spin-polarised, light settings): 41 s on 32 vCPUs (AMD EPYC).", "The learned potential PET-OMat, finite-difference Hessian to precondition DFT's relaxation, 2 runs (16 atoms): 8 to 10 s each on 4 vCPUs (Intel Xeon).", "VASP, vdW-DF-cx relaxation, 2 runs (16 atoms): 2.9 min (12 k-points, 4 steps) and 3.0 min (48 k-points, 3 steps) on 32 vCPUs (AMD EPYC).", "VASP, vdW-DF-cx single point with band energies (16 atoms, 18 k-points, bands at 58 k-points): 1.8 min on 32 vCPUs (AMD EPYC).", "Together these used 4.5 vCPU-hours."]}}